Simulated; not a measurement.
{"formula": "Tm5Pt4", "space_group": "Pnma", "property": "orbital make-up of the electronic states", "method": {"name": "r²SCAN, with Löwdin's projections of the states", "program": "our DFT code", "known_error": "In our tests on 61 crystals, our DFT code and VASP agreed within 0.05 eV on a centre and 1 point on a share nine times in ten, but another choice of orbitals often changes a share by 10 to 60% of itself, and typically moves a centre by 0.1 eV, or by 0.3 for an early metal's d and 0.7 for a metal's p."}, "notes": ["Our DFT code projects the states on free atoms' orbitals, made orthogonal by Löwdin's method, and our own script averages over energy, so counts and shares are approximate.", "A shell's centre is the mean energy of the middle 80% of its filled states, over all its element's atoms, and its marks are the means around their 10% and 90% points. Its count includes its share of the bonds, so a formally empty shell has one too.", "Energies are from the Fermi level, and states are counted down to −12 eV, or −17 for Tm 5d. A shell may have gaps between its marks, so its centre is a mean and needn't be a level. Weight in a distant band can pull a mark far out, and the centre too.", "Densities of states are of both spins, and are converged to about 5%, except beside narrow peaks and in dips. Those at the Fermi level are averaged over about 0.1 eV, so beside a steep edge they take in its tail.", "The rest of the states lies in shells that aren't named, such as most elements' outer s, or in no orbital, as between the atoms. Most metals' empty p shells aren't projected on, so their neighbours' counts and shares take in part of that weight.", "The d shell of Tm is wide enough to take in part of the neighbours' states, so its weight in the filled states and at the Fermi level can be too high.", "These states are calculated without spin–orbit coupling, which would split Pt 5d.", "The remaining notes are on the crystal's structure and ground state.", "Tm is calculated as trivalent, with its 4f electrons held in the core, so their moment and levels are left out. Its PAW file is pslibrary's, regenerated with an added f projector that was set by agreement with VASP.", "The ground state's values with spin–orbit coupling are our DFT code's without it, plus the changes that VASP finds in r²SCAN, since our DFT code can't add it with our PAW files that hold 4f electrons in the core."], "values": {"filled_shells": {"Tm 5d": {"electrons_per_atom": 2.0, "centre_eV": -2.96, "lower_mark_eV": -5.0, "upper_mark_eV": -0.3}, "Pt 5d": {"electrons_per_atom": 9.0, "centre_eV": -3.8, "lower_mark_eV": -4.8, "upper_mark_eV": -2.7}}, "states_at_the_fermi_level_per_eV_per_atom": 0.6, "mean_states_per_eV_per_atom_in_ranges_from_the_fermi_level": {"−1.5 to 0 eV": 0.38, "−0.3 to 0 eV": 0.53, "0 to 0.3 eV": 0.7, "0 to 1.5 eV": 0.88}, "shares_at_the_fermi_level_percent": {"Tm 5d": 65, "Pt 5d": 9, "the rest": 26}, "states_at_the_fermi_level_per_eV_per_atom_of_its_element": {"Tm 5d": 0.7, "Pt 5d": 0.13}}, "structure": {"cell": {"a": 7.362, "b": 14.318, "c": 7.442}, "sites": [["Tm", "4c", 0.1854, 0.25, 0.0101], ["Tm", "8d", 0.0015, 0.0924, 0.3195], ["Tm", "8d", 0.1535, 0.6225, 0.1657], ["Pt", "4c", 0.05, 0.25, 0.6129], ["Pt", "4c", 0.322, 0.25, 0.3561], ["Pt", "8d", 0.1871, 0.0408, 0.9653]], "relaxed_in": "r²SCAN", "starting_structure": "a calculated one from the Materials Project"}, "ground_state": {"method": "r²SCAN", "program": "our DFT code", "energy_above_hull_meV_per_atom": 0, "magnetic_order_without_4f_moments": "none"}, "notes_on_the_results": {"notes": ["Within 1.5 eV of the Fermi level the density of states, per eV and atom and averaged over about 0.1 eV, is highest (1.08) at +0.85 eV. Within 1.5 eV of the Fermi level it is lowest (0.22) at −1.40 eV."]}, "run_times": {"this_property": ["Our DFT code, r²SCAN single point with density of states (36 atoms, 75 k-points, 405-point k-mesh for the density of states): 7.2 min on 16 vCPUs (Intel Xeon)."]}}